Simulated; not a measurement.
{"formula": "Cr2S3", "space_group": "P2_1/m", "property": "a calculation that gave no result", "of": {"calculation": "magnetocrystalline anisotropy", "settings": {"functional": "r2SCAN", "self-consistent": false}}, "method": {"name": "magnetocrystalline anisotropy, for the crystal as relaxed in r²SCAN", "program": "dft"}, "notes": ["The remaining notes are on the crystal's structure and ground state.", "r²SCAN can choose the wrong magnetic order, or give one to a crystal that really has none."], "caution": "The crystal's structure or ground state is in some doubt; see the notes after the results.", "structure": {"cell": {"a": 6.011, "b": 3.449, "c": 8.68, "beta": 102.9}, "sites": [["Cr", "2e", 0.1369, 0.25, 0.1595], ["Cr", "2e", 0.2728, 0.25, 0.5109], ["S", "2e", 0.5232, 0.25, 0.334], ["S", "2e", 0.7715, 0.25, 0.9963], ["S", "2e", 0.962, 0.25, 0.652]], "relaxed_in": "r²SCAN", "starting_structure": "a calculated one from the Alexandria database"}, "ground_state": {"method": "r²SCAN", "program": "dft", "energy_above_hull_meV_per_atom": 13, "magnetic_order": "antiferromagnetic"}, "notes_on_the_results": {"notes": ["The anisotropy is not settled, since the spins' response to spin–orbit coupling comes out unstable. An unstable response may be the method's fault, or the calculated collinear order may be no minimum.", "The remaining notes are on the crystal's structure and ground state.", "The crystal lies 13 meV per atom above another structure of this formula, a measured one (COD 9007441) in space group R-3.", "Against the structure on which the magnetic orders were first compared, the lowest one's relaxation strains the crystal by up to 1.2% and shifts atoms by up to 0.08 Å.", "Without a U, the gap in r²SCAN of a compound with moments on an open d shell can be several times too narrow."]}, "run_times": {"this_calculation": ["r²SCAN single point with force-theorem magnetic anisotropy, stopped by an error, 3 runs (20 atoms, 30 k-points, spin-polarised): 28 to 40 s each on 16 vCPUs, summing to 1.7 min."]}}